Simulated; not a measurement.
{"material": "amorphous SiO₂/largely crystalline HfO₂ with an oxide layer of 75% Dy and 25% Gd", "family": "dipole layers between amorphous silica and largely crystalline hafnia", "design": {"dopant": "Gd", "codopant": "Dy", "share": 75}, "added_cations_1e14_per_cm2": {"Dy": 5.44, "Gd": 1.81}, "method": "Learned potentials made this structure. NEP89 quenched the two films, and PET-MAD relaxed them, and then, with every mass set to 25 u, melted the middle of the stack at 5000 K, held it at 3200 K for 4.5 ps, cooled it to 1400 K in 9 ps and then to 100 K, and relaxed it. r²SCAN in VASP at 420 eV (PAW, Γ point, dipole correction) then relaxed it for up to 12 steps, towards 0.12 eV/Å. Atoms tagged 0 stayed where the potentials put them, and those tagged 2 moved as one body. A threshold shift is the vacuum step of a blank, which is the same stack with a layer of HfO₂, less this stack's. The learned potential is poor for open 4f shells, so it melted Y in place of Dy, and only the DFT relaxation tells the two apart. There Dy is trivalent, with its 4f electrons held in the core, so their levels are left out of the gap. The learned potential is poor for open 4f shells, so it melted Y in place of Gd, and only the DFT relaxation tells the two apart. There Gd is trivalent, with its 4f electrons held in the core, so their levels are left out of the gap. Our DFT code has no PAW file of Eu, Gd or Yb with 4f in the core, so VASP calculated these cells. The undoped ones are our DFT code's.", "check_against_measurements": "This method missed its check: for six elements, differences between mean shifts were 0.32 V off, where 0.25 was allowed and predicting no change gives 0.44. That supports a large change's direction, and not its size. The other quantities are unchecked. Measured with Dy alone, in other stacks: about −0.25 V from a 1 nm cap, of which an unknown share reached the interface (Van Elshocht et al., Journal of Vacuum Science and Technology B 27, 209, 2009). Measured with Gd alone, in other stacks: about −0.35 V from a cap of unknown dose, though +0.11 V without the gate's silicon overlayer (Caraveo-Frescas et al., Applied Physics Letters, 2012).", "limits": "There is no silicon channel, gate metal or fixed charge, and the layer was put at the interface by hand. The potentials have no explicit long-range electrostatics. PET-MAD's energies favour large dipoles more than r²SCAN's do, so it probably exaggerates differences between layers. The slab's free faces can set its gap. The melt's height is fixed by an assumed volume for each oxide, which the added thickness mostly repeats.", "note": "This is one small glass. Its step scatters from glass to glass by 0.6 to 1.2 V, depending on the layer, so only the mean of many is a prediction. A state's shares are of its weight inside VASP's PAW spheres, and another division would give other shares.", "caution": "Some of these results are doubtful; see the notes after them.", "zero_of_the_shifts": "The blank only adds HfO₂ to HfO₂, which should shift nothing, yet its vacuum step lies 0.26 ± 0.05 V from that of the stack with no layer, for an unknown cause. So the zero of these shifts is unsure by about that much, and those from the blank were mostly more negative than the measured ones.", "threshold_shift_of_all_cells_V": {"mean": -0.451, "standard_error": 0.075, "cells": 128, "mean_from_the_stack_with_no_layer": -0.186}, "r2SCAN": {"vacuum_step_hafnia_less_silica_eV": -0.963, "slab_gap_eV": 4.506, "highest_filled_state_shares": {"O": 0.95, "Si": 0.0, "Hf": 0.05, "Gd": 0.0, "Dy": 0.0}, "lowest_empty_state_shares": {"O": 0.38, "Si": 0.15, "Hf": 0.23, "Gd": 0.07, "Dy": 0.17}, "threshold_shift_V": -0.663, "largest_force_left_eV_per_angstrom": 0.343, "dopants": {"Dy": {"effective_coordination_number": 5.4, "oxygen_bond_angstrom": 2.278, "share_of_its_oxygens_on_Si": 0.74, "share_of_its_oxygens_on_Hf": 0.41}, "Gd": {"effective_coordination_number": 5.37, "oxygen_bond_angstrom": 2.293, "share_of_its_oxygens_on_Si": 0.18, "share_of_its_oxygens_on_Hf": 0.82}}, "Si_O_Si_bridges": 38, "oxygens_on_one_Si": 20, "O_O_bonds": 0}, "structure_from_the_learned_potentials": {"cell_angstrom": [10.5, 10.5, 29.0], "elements": "O Si O O O O O O O O O O O Si Si Si O O Si Si O O O O Si Si O Si Si O Si O Si O O O O Si O Si Si O O O Si O O O O O Si O O O O O O O Si O Si O Si O O Si Si Si Si O O O O Hf O O O Hf O O O Hf O O Hf O O Hf Hf O O Hf O O O O Hf O O O O Hf Hf O Hf O Hf Hf O Hf O O O Hf O O Hf O O Hf O O O Hf Hf O Hf O O O O Hf Hf O O Hf O O O O O Hf O O O Gd O O O Gd O O Dy O Dy O Dy O O Dy O Dy Dy O", "tags": "10011000111011110011001000001110011011000111110101101001111000011100110012112122211122112221111112212122222121121222112122112111221221122111222111111111111111111111", "positions_angstrom": [[8.345, 7.365, 12.306], [8.002, 7.991, 5.944], [7.133, 3.147, 7.315], [7.92, 6.466, 9.308], [10.452, 4.208, 12.533], [8.863, 3.274, 5.407], [6.727, 7.056, 5.558], [1.797, 2.548, 8.394], [5.37, 8.151, 12.774], [6.336, 3.417, 15.84], [3.486, 3.857, 12.425], [3.029, 1.208, 6.48], [10.318, 9.306, 11.976], [7.986, 7.706, 15.577], [0.032, 4.808, 11.053], [3.665, 5.283, 13.284], [7.755, 9.486, 5.282], [6.931, 1.698, 5.058], [4.424, 3.293, 11.158], [4.614, 7.448, 11.538], [6.109, 5.636, 7.69], [7.339, 0.576, 7.419], [6.06, 1.36, 13.885], [2.779, 5.827, 8.296], [5.842, 5.8, 6.103], [6.678, 1.872, 8.185], [9.803, 2.257, 7.863], [6.895, 0.259, 5.86], [5.002, 9.29, 9.388], [10.365, 6.46, 11.037], [2.311, 3.957, 15.543], [10.271, 7.116, 8.075], [10.006, 3.238, 6.545], [8.801, 1.022, 12.476], [4.126, 1.7, 11.457], [5.298, 10.439, 5.862], [5.985, 3.508, 11.371], [6.986, 2.534, 14.659], [10.113, 4.796, 6.99], [2.876, 5.554, 6.696], [8.895, 7.682, 8.734], [7.642, 2.049, 9.539], [8.291, 1.776, 15.282], [5.901, 10.406, 10.13], [9.556, 7.889, 11.429], [3.464, 6.458, 12.177], [8.03, 8.326, 7.529], [3.871, 3.811, 9.73], [1.516, 6.285, 6.111], [7.507, 6.371, 14.762], [10.122, 0.429, 11.734], [4.183, 9.732, 8.028], [7.738, 3.515, 13.547], [0.881, 2.665, 5.895], [4.234, 6.1, 5.972], [9.18, 8.608, 9.985], [5.643, 6.369, 10.645], [4.024, 8.54, 10.496], [2.438, 4.214, 9.089], [3.01, 3.944, 6.503], [10.464, 6.344, 6.652], [6.355, 4.455, 5.288], [4.367, 0.51, 7.066], [9.525, 3.819, 10.121], [10.03, 1.088, 10.215], [6.313, 6.556, 9.074], [2.219, 2.569, 6.814], [7.271, 3.165, 5.702], [9.339, 2.346, 9.43], [5.822, 8.039, 8.744], [9.401, 7.14, 5.645], [5.075, 1.674, 7.968], [7.464, 1.96, 20.281], [9.152, 10.032, 23.514], [2.361, 1.902, 18.023], [3.785, 9.907, 19.72], [5.652, 8.568, 22.12], [9.237, 5.605, 19.766], [2.152, 0.791, 21.934], [2.153, 3.316, 22.122], [7.403, 0.825, 23.889], [7.549, 8.399, 18.663], [3.977, 9.265, 16.269], [9.197, 9.644, 18.193], [7.401, 7.45, 22.41], [3.901, 6.076, 23.881], [7.197, 7.28, 16.977], [4.051, 3.086, 18.472], [2.153, 10.033, 23.515], [3.904, 8.884, 23.941], [9.15, 0.786, 21.931], [5.639, 0.385, 19.811], [7.173, 7.177, 20.182], [8.933, 4.359, 18.138], [0.631, 4.726, 19.485], [7.485, 9.945, 20.101], [7.382, 3.15, 18.636], [3.903, 0.826, 23.885], [2.153, 8.566, 22.123], [1.835, 9.812, 17.965], [5.653, 6.042, 21.928], [3.885, 8.513, 18.136], [3.902, 2.201, 22.414], [9.152, 3.311, 22.125], [5.652, 4.785, 23.51], [7.399, 3.636, 23.94], [3.901, 7.452, 22.412], [2.209, 5.982, 19.858], [7.401, 8.884, 23.937], [2.784, 1.632, 12.98], [3.845, 1.914, 20.237], [0.404, 3.633, 23.94], [0.42, 9.872, 20.097], [5.653, 10.034, 23.514], [9.154, 8.563, 22.122], [0.4, 6.074, 23.89], [9.181, 0.584, 19.813], [3.933, 7.163, 20.322], [9.156, 6.035, 21.929], [2.104, 0.624, 19.732], [2.147, 6.04, 21.931], [3.903, 3.635, 23.94], [2.103, 7.262, 18.292], [0.41, 8.422, 18.7], [0.402, 7.446, 22.415], [3.327, 4.154, 16.804], [5.54, 5.814, 19.761], [5.655, 1.791, 18.343], [0.403, 8.882, 23.942], [7.402, 6.077, 23.881], [7.249, 9.155, 15.188], [2.152, 4.784, 23.513], [7.401, 2.198, 22.415], [4.934, 6.766, 18.02], [5.746, 4.361, 18.21], [0.403, 2.198, 22.414], [5.652, 3.318, 22.12], [5.792, 9.38, 18.363], [3.278, 0.075, 13.953], [0.402, 1.919, 20.125], [5.655, 0.792, 21.933], [9.152, 4.783, 23.514], [0.4, 0.823, 23.886], [0.503, 7.175, 20.35], [2.566, 5.171, 14.467], [0.228, 3.114, 18.007], [0.745, 3.766, 15.907], [2.701, 2.527, 14.791], [5.136, 5.384, 13.937], [2.365, 0.446, 16.082], [7.38, 4.654, 20.069], [9.288, 7.15, 18.561], [5.262, 9.612, 14.411], [1.453, 4.55, 10.287], [6.681, 1.362, 11.622], [0.889, 1.249, 12.467], [7.13, 5.603, 12.762], [0.392, 0.838, 15.422], [8.952, 1.736, 18.126], [9.092, 10.405, 16.047], [9.496, 8.208, 15.798], [5.811, 5.511, 16.195], [9.914, 2.648, 13.985], [3.734, 4.603, 19.765]]}, "structure_after_r2SCAN": {"cell_angstrom": [10.5, 10.5, 29.0], "elements": "O Si O O O O O O O O O O O Si Si Si O O Si Si O O O O Si Si O Si Si O Si O Si O O O O Si O Si Si O O O Si O O O O O Si O O O O O O O Si O Si O Si O O Si Si Si Si O O O O Hf O O O Hf O O O Hf O O Hf O O Hf Hf O O Hf O O O O Hf O O O O Hf Hf O Hf O Hf Hf O Hf O O O Hf O O Hf O O Hf O O O Hf Hf O Hf O O O O Hf Hf O O Hf O O O O O Hf O O O Gd O O O Gd O O Dy O Dy O Dy O O Dy O Dy Dy O", "tags": "10011000111011110011001000001110011011000111110101101001111000011100110012112122211122112221111112212122222121121222112122112111221221122111222111111111111111111111", "positions_angstrom": [[8.248, 7.206, 12.23], [8.002, 7.991, 5.944], [7.133, 3.147, 7.315], [7.924, 6.445, 9.287], [10.433, 4.107, 12.461], [8.863, 3.274, 5.407], [6.727, 7.056, 5.558], [1.797, 2.548, 8.394], [5.211, 7.937, 12.708], [6.195, 3.175, 15.741], [3.423, 3.695, 12.276], [3.029, 1.208, 6.48], [10.3, 9.13, 11.965], [7.85, 7.511, 15.202], [0.002, 4.726, 11.001], [3.488, 5.135, 13.109], [7.755, 9.486, 5.282], [6.931, 1.698, 5.058], [4.401, 3.2, 11.002], [4.494, 7.298, 11.424], [6.109, 5.636, 7.69], [7.339, 0.576, 7.419], [5.934, 1.208, 13.759], [2.779, 5.827, 8.296], [5.842, 5.8, 6.103], [6.678, 1.872, 8.185], [9.803, 2.257, 7.863], [6.895, 0.259, 5.86], [4.968, 9.224, 9.371], [10.303, 6.369, 10.977], [1.791, 3.817, 15.174], [10.271, 7.116, 8.075], [10.006, 3.238, 6.545], [8.728, 0.82, 12.294], [4.071, 1.613, 11.209], [5.298, 10.439, 5.862], [5.948, 3.437, 11.248], [6.847, 2.379, 14.49], [10.113, 4.796, 6.99], [2.876, 5.554, 6.696], [8.895, 7.682, 8.734], [7.623, 1.991, 9.535], [8.183, 1.695, 15.079], [5.864, 10.295, 10.157], [9.487, 7.758, 11.413], [3.322, 6.293, 11.981], [8.03, 8.326, 7.529], [3.874, 3.825, 9.62], [1.516, 6.285, 6.111], [7.542, 6.038, 14.546], [10.065, 0.227, 11.584], [4.183, 9.732, 8.028], [7.544, 3.339, 13.34], [0.881, 2.665, 5.895], [4.234, 6.1, 5.972], [9.118, 8.578, 10.009], [5.594, 6.28, 10.572], [3.944, 8.424, 10.402], [2.419, 4.215, 9.046], [3.01, 3.944, 6.503], [10.464, 6.344, 6.652], [6.355, 4.455, 5.288], [4.367, 0.51, 7.066], [9.5, 3.718, 10.097], [9.989, 0.923, 10.078], [6.318, 6.532, 9.052], [2.219, 2.569, 6.814], [7.271, 3.165, 5.702], [9.313, 2.252, 9.408], [5.826, 8.01, 8.724], [9.401, 7.14, 5.645], [5.075, 1.674, 7.968], [6.668, 1.568, 19.665], [8.4, 9.618, 22.931], [1.702, 1.486, 17.567], [3.05, 9.535, 19.181], [4.9, 8.154, 21.538], [8.529, 5.181, 19.228], [1.4, 0.377, 21.351], [1.401, 2.902, 21.54], [6.651, 0.411, 23.307], [6.738, 8.062, 18.244], [3.456, 8.775, 15.83], [8.37, 9.243, 17.736], [6.649, 7.036, 21.828], [3.148, 5.662, 23.299], [6.581, 7.394, 16.291], [3.339, 2.735, 18.056], [1.4, 9.619, 22.933], [3.151, 8.47, 23.359], [8.398, 0.372, 21.348], [4.914, 0.074, 19.263], [6.41, 6.784, 19.72], [8.236, 3.974, 17.558], [-0.082, 4.303, 18.952], [6.728, 9.566, 19.631], [6.668, 2.764, 17.977], [3.15, 0.412, 23.303], [1.4, 8.152, 21.54], [1.163, 9.367, 17.386], [4.901, 5.628, 21.346], [3.195, 8.075, 17.712], [3.15, 1.787, 21.832], [8.4, 2.897, 21.543], [4.9, 4.371, 22.928], [6.647, 3.222, 23.358], [3.149, 7.038, 21.83], [1.459, 5.588, 19.288], [6.649, 8.47, 23.355], [2.709, 1.522, 12.704], [3.168, 1.513, 19.724], [-0.349, 3.219, 23.358], [-0.321, 9.426, 19.396], [4.901, 9.62, 22.931], [8.402, 8.149, 21.54], [-0.353, 5.66, 23.308], [8.455, 0.156, 19.278], [3.18, 6.809, 19.708], [8.404, 5.621, 21.347], [1.34, 0.152, 19.181], [1.394, 5.626, 21.349], [3.151, 3.221, 23.358], [1.416, 6.818, 17.687], [-0.373, 7.94, 17.921], [-0.35, 7.032, 21.833], [2.551, 3.896, 16.582], [4.848, 5.395, 19.278], [4.888, 1.414, 17.717], [-0.349, 8.468, 23.359], [6.65, 5.663, 23.299], [7.355, 8.967, 14.542], [1.4, 4.37, 22.931], [6.649, 1.784, 21.833], [4.561, 6.49, 17.57], [5.009, 3.989, 17.747], [-0.35, 1.784, 21.832], [4.9, 2.904, 21.537], [5.052, 9.09, 17.872], [3.311, 0.016, 13.691], [-0.335, 1.485, 19.592], [4.903, 0.378, 21.351], [8.4, 4.369, 22.932], [-0.352, 0.409, 23.303], [-0.244, 6.768, 19.714], [2.312, 5.053, 14.215], [-0.431, 2.729, 17.436], [0.197, 3.648, 15.404], [2.224, 2.407, 14.414], [4.957, 5.252, 13.787], [1.992, 0.118, 15.694], [6.695, 4.252, 19.478], [8.418, 6.719, 18.058], [5.073, 9.302, 14.345], [1.428, 4.518, 10.241], [6.617, 1.247, 11.591], [0.845, 1.052, 12.241], [7.031, 5.396, 12.545], [0.041, 0.594, 15.042], [8.285, 1.303, 17.589], [8.739, 10.245, 15.752], [9.332, 7.872, 15.823], [5.65, 5.353, 15.894], [9.792, 2.43, 13.719], [3.031, 4.251, 19.34]]}, "notes_on_the_results": {"known_limit": "Where our DFT code holds a lanthanide's 4f shell in the core, it uses pslibrary's PAW files with an added f projector. That projector was set by agreement with VASP, so a repeat in VASP isn't wholly independent. "}, "run_times": ["melt and quench of 2 cells with the learned potential PET-MAD, 64 runs (164 atoms): 3,601 to 6,739 s each on 4 vCPUs (AMD EPYC).", "r²SCAN relaxation in VASP, 128 runs (164 atoms): 1,107 to 6,938 s each on 16 vCPUs (AMD EPYC, Intel Xeon).", "HSE06 single point in VASP, 4 runs (164 atoms): 1,391 to 2,169 s each on 16 vCPUs (AMD EPYC, Intel Xeon)."]}